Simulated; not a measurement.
{"formula": "Pt2B", "space_group": "P6_3/mmc", "property": "optical response and colour of a metal", "method": {"name": "r²SCAN", "program": "dft", "known_error": "In our tests on 21 metals, its reflectance near 633 nm missed the measured one by 4 percentage points in the median, but by 19 to 28 in copper, TiN and AuAl₂, and in an earlier test by 38 in VN."}, "notes": ["The spectrum is that of independent particles, without local fields or spin–orbit coupling. The free electrons' damping isn't calculated, but taken as 0.1 eV. The transitions between bands are smeared by 0.1 eV, and their lifetimes, which would smooth peaks and dips, are left out.", "A reflectance is a flat surface's at normal incidence, and the colour is that of its mirror reflection in daylight. They and ε are means over polarisations. The film is free-standing and has that mean ε, and the sunlight is AM1.5G. The sphere is far smaller than the wavelength, and a value for a range is a mean over photon energy.", "The lowest plasmon is taken as the first energy at which ε₁ rises through zero with an ε₂ under 2, or under 5 if that zero is sharp. The strongest peak of energy loss can lie far higher. Over 8 eV ε₁ often grazes zero, so the plasmon can be many eV wide, and another zero could have counted. Its energy hasn't been tested against measurement.", "The remaining notes are on the crystal's structure and ground state.", "A real form can lie above another if it is made at high pressure or temperature. DFT can also misrank two forms, as r²SCAN puts rutile above anatase, and hcp Co above bcc."], "caution": "The crystal's structure or ground state is in some doubt; see the notes after the results.", "values": {"unscreened_plasma_energy_of_free_electrons_eV": 5.95, "least_unscreened_plasma_energy_over_polarisations_eV": 5.64, "polarisation_of_plasmon_and_onset": "none, as they are those of the mean ε", "lowest_plasmon_eV": 23.88, "interband_onset_eV": null, "reflectance_percent": {"450 nm": 49, "550 nm": 51, "633 nm": 54, "650 nm": 54}, "permittivity_at_633_nm": {"ε1": -2.9, "ε2": 16}, "interband_ε2": {"0.5 eV": 86, "0.75 eV": 38, "1 eV": 25, "1.25 eV": 18, "1.5 eV": 18, "2 eV": 16, "3 eV": 12, "5 eV": 7.3}, "plasmonic_quality_−ε1/ε2_at_633_nm": 0.18, "colour_CIELAB": {"L*": 77, "a*": 1, "b*": 3, "C*": 3}, "sunlight_absorbed_by_an_opaque_piece_percent": 37, "daylight_through_a_10_nm_film_percent": 29, "width_of_hyperbolic_range_eV": 0.0, "absorption_of_a_small_sphere_in_water_um2_per_um3": {"400 to 700 nm": 19, "700 to 1350 nm": 5.8}, "mean_interband_ε2_from_800_to_2500_nm": 32}, "structure": {"cell": {"a": 2.926, "c": 10.345}, "sites": [["Pt", "4f", "1/3", "2/3", 0.6162], ["B", "2c", "1/3", "2/3", 0.25]], "relaxed_in": "r²SCAN", "starting_structure": "a calculated one from the Materials Project"}, "ground_state": {"method": "r²SCAN", "program": "dft", "energy_above_hull_meV_per_atom": 91, "magnetic_order": "none"}, "notes_on_the_results": {"notes": ["The DFT code found the electrons' ground state again for the spectrum, with its own PAW datasets, at the structure that an earlier build had relaxed. The spectrum's ε₁ includes, at each photon energy, the part from the empty bands above those that are summed, and from the atoms' cores where their datasets allow that.", "The free electrons' plasma energy is 5.95 eV (6.1 across c and 5.6 along c). The mean ε₁ first rises through zero at 3.38 eV, but with an ε₂ of 9.0 that is too damped to count as a plasmon. The lowest zero that is sharp, or has little loss, is the plasmon at 23.88 eV.", "The mean ε₂ of the transitions between bands is already over 1 at 0.3 eV, the lowest energy that is looked at, so no onset is given. A clear window, in which it stays under 1 just above the plasmon, is looked for only where the plasmon lies under 5 eV.", "At 633 nm, depending on the polarisation, it reflects 53% across c and 56% along c, a contrast of 3 points.", "The absorption of a small sphere of it in water has no strong, clear peak between 0.5 and 5 eV, but rises to 43 μm² per μm³ by 5 eV. The sphere's plasmon needs ε₁ near −3.5 and a small ε₂.", "From 6.99 eV to 8 eV, the highest that is looked at, ε₁ is negative for one polarisation and positive for another, and that is the widest of several such stretches. But to count as hyperbolic it has to be larger in size than ε₂ in both, and no such range is 0.05 eV wide. Within that stretch it comes nearest at 7.99 eV, where ε is 1.5 + 5.8i across c and −0.30 + 7.8i along c.", "The remaining notes are on the crystal's structure and ground state.", "The crystal lies 91 meV per atom above another structure of this formula, one built by analogy with a form of Pd₂B, in space group Pnnm."]}, "run_times": {"this_property": ["r²SCAN single point with independent-particle optics (6 atoms, 1,125 k-points, 46 empty bands, k·p interpolation between the k-points): 13 s on 16 vCPUs (Intel Xeon)."]}}